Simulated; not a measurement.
{"formula": "SbBO3", "space_group": "Cc", "property": "piezoelectric response", "method": {"name": "r²SCAN+rVV10, from the Berry phases and stresses of strained cells, the Born charges and the vibrations at Γ, at 0 K, with the response to a field in r²SCAN", "program": "dft", "known_error": "In our tests of r²SCAN on three crystals like wurtzite, d₃₃ was 2 to 20% from the measured one, and a soft crystal's coefficients, or those whose electrons' and atoms' parts largely cancel, can be much further off."}, "notes": ["The coefficients are the independent ones of one domain, in Voigt's notation, with x along a and y in the plane of a and b. e is for a held strain, and d for a free crystal. Both change sign in the inverted crystal.", "The values leave out spin–orbit coupling.", "The remaining notes are on the crystal's structure and ground state.", "The gap in r²SCAN+rVV10 is typically 20 to 30% too narrow, by our tests."], "structure": {"cell": {"a": 4.904, "b": 8.783, "c": 6.389, "beta": 96.12}, "sites": [["Sb", "4a", 0, 0.1587, 0], ["B", "4a", 0.0065, 0.473, 0.8324], ["O", "4a", 0.0665, 0.3219, 0.7949], ["O", "4a", 0.1972, 0.4188, 0.2935], ["O", "4a", 0.2555, 0.0073, 0.894]], "relaxed_in": "r²SCAN+rVV10", "starting_structure": "a calculated one from the Alexandria database"}, "values": {"largest_longitudinal_e_C_per_m2": 1.05, "largest_longitudinal_d_pC_per_N": 49.8, "largest_shear_d_pC_per_N": 46.2, "size_of_hydrostatic_d_pC_per_N": 36.4, "largest_longitudinal_g_mV_m_per_N": 489, "largest_thickness_coupling_k2_percent": 42.2, "largest_shear_thickness_coupling_k2_percent": 26.3, "largest_clamped_film_e31f_C_per_m2": 0.7, "largest_harvesting_figure_GPa": 5.0, "e_C_per_m2": {"e11": 0.49, "e12": 0.3, "e13": 0.08, "e15": -0.39, "e24": -0.45, "e26": 0.37, "e31": -0.18, "e32": -0.36, "e33": -1.02, "e35": 0.1}, "d_pC_per_N": {"d11": 3.3, "d12": 1.5, "d13": 0.3, "d15": -13.5, "d24": -24.6, "d26": 14.6, "d31": 7.0, "d32": 6.3, "d33": -49.3, "d35": 11.2}, "elastic_constants_GPa": {"C11": 92.6, "C12": 27.1, "C13": 18.0, "C22": 126, "C23": 26.8, "C33": 27.1, "C44": 20.0, "C55": 26.6, "C66": 29.6, "C15": -10.0, "C25": -1.1, "C35": 2.5, "C46": 2.6}}, "ground_state": {"method": "r²SCAN+rVV10", "program": "dft", "energy_above_hull_meV_per_atom": 93, "magnetic_order": "none"}, "notes_on_the_results": {"notes": ["The longitudinal e is largest in size along (x, y, z) = (−0.28, 0.00, 0.96), at −1.05 C/m². Of that, +0.07 comes from the electrons with the atoms held, and −1.12 from the atoms' shifts, to which the vibration at 354 cm⁻¹ (61% O, 22% Sb and 17% B, by kinetic energy) gives −0.71.", "A plate's most nearly longitudinal thickness vibration has a coupling k² of up to 42.2%, with the plate's normal along (x, y, z) = (−0.06, 0.00, 1.00). Along it, the static permittivity with the cell held is 6.2, and the stiffness against stretching is 27 GPa. A shear thickness vibration's k² is up to 26.3%, with the normal along (x, y, z) = (0.26, 0.54, 0.80). Its motion is along (x, y, z) = (−0.43, −0.42, 0.80), with an e of 0.55 C/m² in size and a stiffness at zero field of 13.0 GPa. The static permittivity along that normal is 7.3.", "In a film that its substrate holds in the plane, the transverse coefficient e₃₁,f, which is the charge on its faces for a stretch in the plane, is up to 0.70 C/m² in size, with the film's normal along (x, y, z) = (0.18, 0.00, 0.98). With that normal, e₃₁,f is +0.70 C/m² for a stretch along (x, y, z) = (0.00, 1.00, 0.00), against +0.46 for one across that. Of the +0.70, −0.03 comes from the electrons with the atoms held, and +0.73 from the atoms' shifts, to which the vibration at 167 cm⁻¹ (86% O and 13% Sb, by kinetic energy) gives +0.76. The harvesting figure e₃₁,f²/ε is up to 5.0 GPa, with the normal along (x, y, z) = (0.14, 0.00, 0.99), where e₃₁,f is 0.69 C/m² in size and the film's relative permittivity is 11.0.", "In size, the largest longitudinal d is 49.8 pC/N, along c, which is (x, y, z) = (−0.11, 0.00, 0.99). The largest voltage coefficient g of a plate with electrodes on its faces, which is d over the free crystal's permittivity, both along its normal, is 489 mV m/N, along c, which is (x, y, z) = (−0.11, 0.00, 0.99). The largest shear coefficient of any cut is 46.2 pC/N in size, with the field along (x, y, z) = (0.44, 0.44, 0.79), and the shear in a plane that contains the field. The hydrostatic coefficient, which is the polarisation that an equal pressure on all sides gives, is 36.4 pC/N in size.", "The remaining notes are on the crystal's structure and ground state.", "Another structure of this formula, one built by analogy with a form of BiBO₃, in space group P2_1/c, lies 59 meV per atom below the crystal."]}, "run_times": {"this_property": ["r²SCAN+rVV10 finite-difference Γ-point phonons with their ground state (10 atoms, 75 k-points): 33 s on 16 vCPUs (AMD EPYC).", "r²SCAN DFPT permittivity and Born charges with their ground state (10 atoms, 75 k-points, further k-points of its own for the field's response): 9 s on 16 vCPUs (AMD EPYC).", "r²SCAN+rVV10 single point with Berry-phase polarisation, 9 runs (10 atoms, 100 k-points): 15 to 23 s each on 4 vCPUs (Intel Xeon), summing to 2.9 min.", "Together these used 23 vCPU-minutes."]}}